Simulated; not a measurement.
{"formula": "C26H24MnN6O2S2", "space_group": "P-1", "property": "band gap", "method": {"name": "HSE06, without phonons or spin–orbit coupling", "program": "dft", "known_error": "In our tests on eight chalcogenides of divalent manganese, HSE06 missed the measured gap by 0.3 eV on average, and was about 1 eV too narrow in the one oxide."}, "notes": ["Whether the gap is direct is judged in the zone of the magnetic cell, which is twice as large as the crystal's primitive cell and folds its bands.", "Excitations within a partly filled d shell can absorb light far below this gap.", "The remaining notes are on the crystal's structure and ground state.", "r²SCAN+rVV10 can choose the wrong magnetic order, or give one to a crystal that really has none."], "values": {"band_gap_eV": 3.4, "gap_type": "indirect, but nearly direct", "least_direct_gap_eV": 3.42}, "structure": {"cell": {"a": 5.661, "b": 8.641, "c": 12.666, "alpha": 85.59, "beta": 84.66, "gamma": 74.27}, "sites": [["N", "2i", 0.0202, 0.7663, 0.9374], ["N", "2i", 0.0537, 0.4276, 0.1468], ["N", "2i", 0.3253, 0.8913, 0.0809], ["H", "2i", 0.049, 0.4536, 0.3599], ["H", "2i", 0.1208, 0.3624, 0.6933], ["H", "2i", 0.1324, 0.05, 0.2771], ["H", "2i", 0.1994, 0.6235, 0.1531], ["H", "2i", 0.2626, 0.2033, 0.5751], ["H", "2i", 0.3058, 0.7966, 0.7], ["H", "2i", 0.3328, 0.2089, 0.1208], ["H", "2i", 0.3018, 0.4034, 0.8566], ["H", "2i", 0.3733, 0.4385, 0.208], ["H", "2i", 0.3937, 0.6457, 0.9656], ["H", "2i", 0.4161, 0.0536, 0.4127], ["H", "2i", 0.4646, 0.6558, 0.5332], ["Mn", "1a", 0, 0, 0], ["C", "2i", 0.0667, 0.5609, 0.311], ["C", "2i", 0.064, 0.1177, 0.3474], ["C", "2i", 0.113, 0.7183, 0.4685], ["C", "2i", 0.1465, 0.279, 0.1104], ["C", "2i", 0.1372, 0.2033, 0.5153], ["C", "2i", 0.1832, 0.7977, 0.639], ["C", "2i", 0.1871, 0.5153, 0.2017], ["C", "2i", 0.1861, 0.5189, 0.8791], ["C", "2i", 0.2206, 0.6399, 0.3683], ["C", "2i", 0.2292, 0.6401, 0.9313], ["C", "2i", 0.2239, 0.1191, 0.4241], ["C", "2i", 0.2719, 0.7188, 0.5465], ["C", "2i", 0.4957, 0.9067, 0.1216], ["O", "2i", 0.4326, 0.6351, 0.3357], ["S", "2i", 0.2717, 0.0683, 0.8223]], "relaxed_in": "r²SCAN+rVV10", "starting_structure": "a measured one from the Crystallography Open Database"}, "ground_state": {"method": "r²SCAN+rVV10", "program": "dft", "energy_above_hull_meV_per_atom": 207, "band_gap_eV": 1.84, "magnetic_order": "antiferromagnetic"}, "notes_on_the_results": {"notes": ["The remaining notes are on the crystal's structure and ground state.", "Its volume ends 7% smaller than in the measured structure from which it began. The calculation leaves out thermal and zero-point expansion."]}, "run_times": {"this_property": ["HSE06 single point with band energies (122 atoms, 4 k-points, bands at 6 k-points, spin-polarised): 2.3 min on 32 vCPUs (AMD EPYC)."]}}